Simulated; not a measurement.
{"formula": "NiRh5Zn4", "space_group": "P4/mmm", "property": "magnetocrystalline anisotropy and orbital moments", "method": {"name": "r²SCAN with spin–orbit coupling, in the projected form, by second variation, summed by tetrahedra", "program": "dft", "known_error": "On 20 ferromagnetic metals in our tests, given their measured structures and orders, it had the measured easy direction for 16 and the anisotropy constant within a factor of two for 10, but another order can reverse its sign. r²SCAN has no unique form for spins that can tilt. On 60 random magnets with small cells, in the DFT code but with smearing, older PAW data and coarser k-meshes, the spin–orbit part in its multicollinear form, which we trust less, differed from the projected form's by a median of 21%, and had the other sign for 6. In the projected form, second variation came within 10% of self-consistent runs for 56 of the 58 of those that had both."}, "notes": ["These values belong to the calculated collinear order, which may well not be the real one, and another order would have others.", "The anisotropy is for 0 K, and includes the dipolar energy. We haven't tested the orbital moments against measurements.", "An element's sites are numbered as they come in the structure.", "The remaining notes are on the crystal's structure and ground state.", "r²SCAN can give a metal moments that are too large, or that the real one lacks, and can choose the wrong order."], "caution": "The crystal's structure or ground state is in some doubt; see the notes after the results.", "values": {"anisotropy_constant_MJ_per_m3": -0.35, "anisotropy_energy_meV_per_magnetic_atom": -0.097, "easy_plane_at_right_angles_to": "c", "direction_is_clear_of_the_k_point_error": true, "field_that_turns_it_out_of_the_plane_T": 4.1, "spin_magnetisation_T": 0.22, "orbital_moments_μB": {"spins along c": {"Ni": 0.082, "Rh1": 0.0, "Rh2": 0.05, "Rh3": 0.006}, "spins along a": {"Ni": 0.087, "Rh1": 0.004, "Rh2": 0.044, "Rh3": 0.009}}}, "structure": {"cell": {"a": 2.976, "c": 14.863}, "sites": [["Ni", "1a", 0, 0, 0], ["Rh", "1d", 0.5, 0.5, 0.5], ["Rh", "2h", 0.5, 0.5, 0.0957], ["Rh", "2h", 0.5, 0.5, 0.2979], ["Zn", "2g", 0, 0, 0.1981], ["Zn", "2g", 0, 0, 0.3992]], "relaxed_in": "r²SCAN", "starting_structure": "a calculated one from the Alexandria database"}, "ground_state": {"method": "r²SCAN", "program": "dft", "energy_above_hull_meV_per_atom": 19, "magnetic_order": "ferromagnetic", "kind_of_order_is_decided_in_this_method": false}, "notes_on_the_results": {"notes": ["Spin–orbit coupling is added to the collinear state by second variation. In r²SCAN the spin moments within atomic spheres are Ni 1.18, Rh1 −0.05, Rh2 0.67, Rh3 0.08 μB. The magnetic atoms are taken to be those of Ni and Rh2.", "The spins lie in the plane at right angles to c. Along c they cost 0.097 meV per magnetic atom more, so K = −0.354 MJ/m³, to within about 0.047 from the k-points and how they are summed.", "In meV per magnetic atom, the energy along a less that along c is made of −0.080 from spin–orbit coupling in second variation with smearing, −0.006 from removing the smearing and −0.010 from the dipolar fields between the atoms (without a sample's shape). Half the change in each element's spin–orbit energy is Ni −0.036, Rh −0.034, Zn −0.001. That splits what two elements cause together equally between them, and would add up to the first part if second order were exact.", "Orbital moments are means over a site's atoms, projected on orthogonalised (Löwdin) atomic orbitals, in second variation, and positive where parallel to the atom's spin.", "As a magnet it has no easy axis, and so no magnetic hardness.", "The dipolar part is summed over the spin density of the run without spin–orbit coupling. It leaves out each atom's field on itself, taking an atom to be all the points that lie nearest to it.", "In its projected form, r²SCAN sees the spin density only along the direction that is being tested, so a tilt of the spins away from that direction has no exchange field.", "The finest k-mesh has 4,056 points. The directions' energies are summed on it by tetrahedra, which have no smearing but converge more slowly with the k-mesh. The density, the spin and orbital moments and the elements' shares have a Gaussian smearing of 0.1 eV. The PAW data and the cutoff, of 528 eV, are the defaults of the DFT code.", "The remaining notes are on the crystal's structure and ground state.", "The magnetic order is undecided, since the lowest states are too close to rank with confidence."]}, "run_times": {"this_property": ["r²SCAN single point (10 atoms, 507 k-points, spin-polarised): 19 s on 4 vCPUs (Intel Xeon).", "NumPy and SciPy, dipolar sum over the spin density: 4 s on 4 vCPUs (Intel Xeon).", "r²SCAN single point with force-theorem magnetic anisotropy, continued from the converged state (10 atoms, 507 k-points, 4,056-point k-mesh for the non-self-consistent bands, spin-polarised): 3.0 min on 4 vCPUs (Intel Xeon).", "Together these used 14 vCPU-minutes."]}}